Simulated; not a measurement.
{"formula": "ZnInGeAs3", "space_group": "Cm", "property": "point defect", "of": {"defect": "Al on Zn's site"}, "method": {"name": "HSE06 supercell at one k-point, with the atoms held where r²SCAN+rVV10 left them after a search in PBEsol, and corrected for its size", "program": "VASP 6.6.1, with our DFT code for the band gap and the permittivities, and pydefect 0.10.1 for the correction", "known_error": "Twenty donors' levels were 0.13 eV from measured ones on average, but the eight deeper than 0.1 eV were 0.3 off and the worst 1.2; those tests had no host whose gap r²SCAN closes."}, "notes": ["Charges from +1 to −1 were calculated, in a supercell of 48 atoms whose images lie 10.0 Å apart. There, at one mean-value k-point, away from Γ, VASP relaxed ten defect structures with PBEsol, and then, with r²SCAN+rVV10, the best at each charge that the defect held. A relaxation stops, often at its first step in the second functional, once it is predicted to gain under 4 meV more in the first or 8 meV in the second, and that gain is counted. One that runs out of steps may have up to 50 meV left. The size correction (after Kumagai and Oba) uses a static permittivity of 14.4 to 15.1 by axis, from our DFT code's perturbation theory with r²SCAN. That functional gives this crystal next to no gap, so the permittivity is a rough one, from a coarse k-mesh that avoids the points of high symmetry.", "A shallow level's depth isn't the hybrid's own, since the model takes its mass and permittivity from the study in r²SCAN."], "caution": "Some of these results are doubtful; see the notes after them.", "values": {"host_band_gap_eV": 0.3, "stable_charges": [1, 0], "further_charges_may_be_stable": true, "transition_levels": [{"charges": "+1/0", "above_valence_band_eV": 0.3, "below_conduction_band_eV": 0.0, "kind": "shallow donor"}]}, "structure": {"cell": {"a": 13.531, "b": 4.082, "c": 5.804, "beta": 115.29}, "sites": [["Zn", "2a", 0, 0, 0], ["In", "2a", 0.3321, 0, 0.3172], ["Ge", "2a", 0.662, 0, 0.6373], ["As", "2a", 0.1545, 0, 0.8793], ["As", "2a", 0.5065, 0, 0.229], ["As", "2a", 0.8328, 0, 0.5982]], "relaxed_in": "r²SCAN+rVV10", "starting_structure": "a calculated one from the Alexandria database"}, "ground_state": {"method": "r²SCAN+rVV10", "program": "our DFT code", "energy_above_hull_meV_per_atom": 26, "magnetic_order": "none"}, "notes_on_the_results": {"notes": ["VASP then ran HSE06 on two of the defect's structures and on the perfect cell, with the atoms held. Those are the states that were stable in r²SCAN or might become so, and the hybrid hasn't tested any other charge. The valence-band top is the perfect cell's highest level, moved by r²SCAN's step from its k-point to the true top, and the gap of 0.3 eV is HSE06's by our DFT code.", "As the Fermi level rises through the gap, the defect's charge goes from +1 to 0. (+1/0) is shallow: no deeper state of its electron was found, and a hydrogen-like model with a calculated band mass of 0.069 free-electron masses binds it by under 0.01 eV. No negative state was found to be stable in the gap.", "Counting from the valence-band top, the study from r²SCAN+rVV10's energies, in the same gap, has (+1/0) shallow, under 0.01 eV from the conduction-band bottom by a hydrogen-like model.", "At a charge of +1, it has 4 As at 2.45 to 2.50 Å, where Zn had 4 As at 2.42 to 2.47 Å.", "At a charge of −1 the extra electrons spread widely from each of the search's usual starting structures that settled in PBEsol, whose conduction band lies too low. A DX centre isn't ruled out.", "With so narrow a gap in r²SCAN the bands are far from parabolic, so the band mass is rough, and so is a shallow level's depth. Only the nearest neighbours are listed, so longer bonds may be left out.", "In r²SCAN+rVV10 the crystal's bands meet or nearly do, so its step to the valence-band top is rough.", "The remaining notes are on the crystal's structure and ground state.", "The ground state's bands, in r²SCAN+rVV10, touch or overlap only slightly, and that functional can close a real gap."]}, "run_times": {"this_property": ["Our DFT code, r²SCAN single point, 2 runs (6 atoms): 9 s (64 k-points) and 33 s (576 k-points) on 4 vCPUs.", "Our DFT code, r²SCAN single point with band energies, 2 runs (6 atoms, 320 k-points): 16 s (bands at 414 k-points) and 26 s (bands at 1,353 k-points) on 16 vCPUs (AMD EPYC).", "Our DFT code, r²SCAN single point with band energies, 2 runs (6 atoms): 9 s (135 k-points, bands at 4 k-points) and 12 s (320 k-points, bands at 15 k-points) on 4 vCPUs (AMD EPYC).", "Our DFT code, HSE06 single point with band energies, 4 runs (6 atoms, 135 k-points): from 96 s (bands at 4 k-points) to 2.7 min (bands at 6 k-points) on 16 vCPUs (AMD EPYC), summing to 9.1 min.", "Our DFT code, r²SCAN DFPT permittivity and Born charges with their ground state (6 atoms, 72 k-points): 81 s on 16 vCPUs (AMD EPYC).", "Our DFT code, r²SCAN DFPT Γ-point phonons with their ground state (6 atoms, 72 k-points): 6.0 min on 16 vCPUs (AMD EPYC).", "pydefect, finite-size charge corrections, 11 runs: 2 to 3 s each on 4 vCPUs, summing to 23 s.", "Its runs, timed or not, include those on the perfect crystal, and the semilocal search for the defect's structures."]}}